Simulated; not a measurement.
{"series": "on α-cristobalite SiO₂(101) with 4.9 single silanols per nm²: first a precursor of Si binds at O–H and loses I as HI; and in this step an H atom takes the grafted group's I, as HI", "what_changes": "the rest of the precursor", "about": "These values are gathered from the members' own records, and the series may have further members that aren't given here. A pair of members is compared in the methods that have both. The methods disagree on it if two put it in opposite orders, each by more than any stated margin, and it's otherwise too close to tell if one is within that margin. Signs are counted likewise. A percentage is null where the mean size is within the margin. Agreement between methods doesn't show that they're right.", "quantities": [{"quantity": "the largest rise on the whole way from the reactants to the products, any desorption included, in eV", "methods_and_checks": ["Plane-wave PAW DFT on slabs in VASP 6.6.1, with no zero-point terms. A learned potential proposed the structures, r²SCAN+rVV10 converged them, and any other method is a single point on those. This sort of step hasn't been checked against measurements. Where 17 of our saddles' energies from the gas were set against experiments, mostly for small molecules on silicon and metals, r²SCAN+rVV10 was off by 0.38 eV on average (70% of their mean size), and too low in 16. On the same structures the error was 0.30 eV (55%) in rev-vdW-DF2, 0.28 eV (51%) in RPBE. These checks, and any counts of repeated searches, are from calculations in our DFT code, another code. On our DFT code's structures for 81 cases, VASP's barriers and energies differed from that code's by a mean 0.016 eV in r²SCAN+rVV10 (1.4% of their mean size), by 0.009 eV or less in HSE06-D3(BJ) and RPBE (under 1%), and by 0.031 eV in rev-vdW-DF2 (3%). In the 38 quickest of 64 cases that were repeated whole, r²SCAN+rVV10's values differed by a median 0.013 eV (1%). But three of those searches ended with another path or site, and had values up to fourfold, or 1.5 eV, apart. RPBE has no dispersion term, so can put a state that dispersion binds, as it does a large adsorbed molecule, far too high. The methods' agreement is therefore also counted without it. A value “on a cluster” is a hybrid's on the slab, corrected to the named method on a cluster that is cut from it, and so isn't independent of that hybrid's."], "members": [{"member": "SiH₂I₂", "note": "No saddle was found. Its radical was aimed by rule, with no wider search.", "r²SCAN+rVV10": 0.41, "CCSD(T) on a cluster": 0.41, "HSE06-D3(BJ)": 0.46, "rev-vdW-DF2": 0.27, "RPBE": 0.08, "ωB97M-V on a cluster": 0.48}, {"member": "SiI₄", "note": "No saddle was found. Its radical was aimed by rule, with no wider search.", "r²SCAN+rVV10": 0.37, "CCSD(T) on a cluster": 0.4, "HSE06-D3(BJ)": 0.45, "rev-vdW-DF2": 0.36, "RPBE": 0.0, "ωB97M-V on a cluster": 0.42}], "agreement": {"margin": 0.03, "all methods but CCSD(T) on a cluster and RPBE and ωB97M-V on a cluster": {"on_each_member's_sign": {"agree": 2, "disagree": 0}, "on_each_pair's_order": {"agree": 0, "disagree": 1}}, "all methods": {"on_each_member's_sign": {"agree": 1, "disagree": 0, "too_close_to_tell": 1}, "on_each_pair's_order": {"agree": 0, "disagree": 1}}, "HSE06-D3(BJ) against r²SCAN+rVV10": {"on_each_member's_sign": {"agree": 2, "disagree": 0}, "on_each_pair's_order": {"agree": 0, "disagree": 0, "too_close_to_tell": 1}, "mean_difference": 0.065, "mean_absolute_difference_as_percent_of_the_mean_size": 16.7, "mean_absolute_difference_in_changes_between_members_as_percent_of_their_mean_size": 75.0}, "rev-vdW-DF2 against r²SCAN+rVV10": {"on_each_member's_sign": {"agree": 2, "disagree": 0}, "on_each_pair's_order": {"agree": 0, "disagree": 1}, "mean_difference": -0.075, "mean_absolute_difference_as_percent_of_the_mean_size": 19.2, "mean_absolute_difference_in_changes_between_members_as_percent_of_their_mean_size": 325.0}, "CCSD(T) on a cluster against r²SCAN+rVV10": {"on_each_member's_sign": {"agree": 2, "disagree": 0}, "on_each_pair's_order": {"agree": 0, "disagree": 0, "too_close_to_tell": 1}, "mean_difference": 0.015, "mean_absolute_difference_as_percent_of_the_mean_size": 3.8, "mean_absolute_difference_in_changes_between_members_as_percent_of_their_mean_size": 75.0}, "RPBE against r²SCAN+rVV10": {"on_each_member's_sign": {"agree": 1, "disagree": 0, "too_close_to_tell": 1}, "on_each_pair's_order": {"agree": 1, "disagree": 0}, "mean_difference": -0.35, "mean_absolute_difference_as_percent_of_the_mean_size": 89.7, "mean_absolute_difference_in_changes_between_members_as_percent_of_their_mean_size": 100.0}, "ωB97M-V on a cluster against r²SCAN+rVV10": {"on_each_member's_sign": {"agree": 2, "disagree": 0}, "on_each_pair's_order": {"agree": 1, "disagree": 0}, "mean_difference": 0.06, "mean_absolute_difference_as_percent_of_the_mean_size": 15.4, "mean_absolute_difference_in_changes_between_members_as_percent_of_their_mean_size": 50.0}}}, {"quantity": "the reaction energy, in eV", "methods_and_checks": ["Plane-wave PAW DFT on slabs in VASP 6.6.1, with no zero-point terms. A learned potential proposed the structures, r²SCAN+rVV10 converged them, and any other method is a single point on those. This sort of step hasn't been checked against measurements. Where 17 of our saddles' energies from the gas were set against experiments, mostly for small molecules on silicon and metals, r²SCAN+rVV10 was off by 0.38 eV on average (70% of their mean size), and too low in 16. On the same structures the error was 0.30 eV (55%) in rev-vdW-DF2, 0.28 eV (51%) in RPBE. These checks, and any counts of repeated searches, are from calculations in our DFT code, another code. On our DFT code's structures for 81 cases, VASP's barriers and energies differed from that code's by a mean 0.016 eV in r²SCAN+rVV10 (1.4% of their mean size), by 0.009 eV or less in HSE06-D3(BJ) and RPBE (under 1%), and by 0.031 eV in rev-vdW-DF2 (3%). In the 38 quickest of 64 cases that were repeated whole, r²SCAN+rVV10's values differed by a median 0.013 eV (1%). But three of those searches ended with another path or site, and had values up to fourfold, or 1.5 eV, apart. RPBE has no dispersion term, so can put a state that dispersion binds, as it does a large adsorbed molecule, far too high. The methods' agreement is therefore also counted without it. A value “on a cluster” is a hybrid's on the slab, corrected to the named method on a cluster that is cut from it, and so isn't independent of that hybrid's."], "members": [{"member": "SiH₂I₂", "note": "Its radical was aimed by rule, with no wider search.", "r²SCAN+rVV10": 0.35, "CCSD(T) on a cluster": 0.41, "HSE06-D3(BJ)": 0.46, "rev-vdW-DF2": 0.21, "RPBE": 0.03, "ωB97M-V on a cluster": 0.48}, {"member": "SiI₄", "note": "Its radical was aimed by rule, with no wider search.", "r²SCAN+rVV10": -0.14, "CCSD(T) on a cluster": -0.03, "HSE06-D3(BJ)": -0.01, "rev-vdW-DF2": -0.28, "RPBE": -0.61, "ωB97M-V on a cluster": -0.02}], "agreement": {"margin": 0.03, "all methods but CCSD(T) on a cluster and RPBE and ωB97M-V on a cluster": {"on_each_member's_sign": {"agree": 1, "disagree": 0, "too_close_to_tell": 1}, "on_each_pair's_order": {"agree": 1, "disagree": 0}}, "all methods": {"on_each_member's_sign": {"agree": 0, "disagree": 0, "too_close_to_tell": 2}, "on_each_pair's_order": {"agree": 1, "disagree": 0}}, "HSE06-D3(BJ) against r²SCAN+rVV10": {"on_each_member's_sign": {"agree": 1, "disagree": 0, "too_close_to_tell": 1}, "on_each_pair's_order": {"agree": 1, "disagree": 0}, "mean_difference": 0.12, "mean_absolute_difference_as_percent_of_the_mean_size": 49.0, "mean_absolute_difference_in_changes_between_members_as_percent_of_their_mean_size": 4.1}, "rev-vdW-DF2 against r²SCAN+rVV10": {"on_each_member's_sign": {"agree": 2, "disagree": 0}, "on_each_pair's_order": {"agree": 1, "disagree": 0}, "mean_difference": -0.14, "mean_absolute_difference_as_percent_of_the_mean_size": 57.1, "mean_absolute_difference_in_changes_between_members_as_percent_of_their_mean_size": 0.0}, "CCSD(T) on a cluster against r²SCAN+rVV10": {"on_each_member's_sign": {"agree": 1, "disagree": 0, "too_close_to_tell": 1}, "on_each_pair's_order": {"agree": 1, "disagree": 0}, "mean_difference": 0.085, "mean_absolute_difference_as_percent_of_the_mean_size": 34.7, "mean_absolute_difference_in_changes_between_members_as_percent_of_their_mean_size": 10.2}, "RPBE against r²SCAN+rVV10": {"on_each_member's_sign": {"agree": 1, "disagree": 0, "too_close_to_tell": 1}, "on_each_pair's_order": {"agree": 1, "disagree": 0}, "mean_difference": -0.395, "mean_absolute_difference_as_percent_of_the_mean_size": 161.2, "mean_absolute_difference_in_changes_between_members_as_percent_of_their_mean_size": 30.6}, "ωB97M-V on a cluster against r²SCAN+rVV10": {"on_each_member's_sign": {"agree": 1, "disagree": 0, "too_close_to_tell": 1}, "on_each_pair's_order": {"agree": 1, "disagree": 0}, "mean_difference": 0.125, "mean_absolute_difference_as_percent_of_the_mean_size": 51.0, "mean_absolute_difference_in_changes_between_members_as_percent_of_their_mean_size": 2.0}}}]}